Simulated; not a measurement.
{"formula": "Ca2Pd2AgIn5", "space_group": "P4/mbm", "property": "plasma frequency and Fermi velocity", "method": {"name": "r²SCAN", "program": "The DFT code and BoltzTraP2 26.3.1", "known_error": "In our tests on 28 metals, its plasma frequencies missed the measured ones by 13% in the median and were mostly too high, most of all in the magnets Fe and FeSn, at 1.7 and 2.6 times the measured."}, "notes": ["BoltzTraP2 interpolated the bands from 5800 irreducible k-points. The sums over the Fermi surface are at 300 K, without spin–orbit coupling. The plasma frequency is Drude's, unscreened. All electrons are taken to have one mean free path λ, which isn't calculated. Correlations that make electrons heavier are left out."], "values": {"plasma_frequency_eV": 4.92, "rms_fermi_velocity_1e5_m_per_s": 7.1, "resistivity_times_mean_free_path_1e-16_ohm_m2": 15.5, "lowest_plasma_frequency_eV": 4.51, "highest_plasma_frequency_eV": 5.65, "resistivity_times_mean_free_path_along_best_axis_1e-16_ohm_m2": 11.9, "resistivity_times_mean_free_path_along_worst_axis_1e-16_ohm_m2": 18.3}, "structure": {"cell": {"a": 10.193, "c": 4.311}, "sites": [["Ca", "4g", 0.1795, 0.6795, 0], ["Pd", "4g", 0.3833, 0.8833, 0], ["Ag", "2a", 0, 0, 0], ["In", "2c", 0, 0.5, 0.5], ["In", "8j", 0.0633, 0.2036, 0.5]], "relaxed_in": "r²SCAN", "starting_structure": "a calculated one from the Alexandria database"}, "ground_state": {"method": "r²SCAN", "program": "dft", "energy_above_hull_meV_per_atom": 78, "magnetic_order": "none"}, "notes_on_the_results": {"notes": ["The plasma frequency is 4.51 eV in the ab plane and 5.65 along c, with a root mean square of 4.92. On their own k-mesh, these sums have 0.41 states per eV and atom at the Fermi level.", "The resistivity times λ is 18.3 × 10⁻¹⁶ Ω m² in the ab plane and 11.9 along c, with a harmonic mean of 15.5."]}, "run_times": {"this_property": ["r²SCAN single point with band energies, 21 runs (20 atoms, 108 k-points): from 22 s (bands at 33 k-points) to 4.0 min (bands at 320 k-points) on 16 vCPUs, summing to 44 min.", "BoltzTraP2, band interpolation and Boltzmann transport, 6 runs (20 atoms, 11 bands): from 4 s (33 irreducible k-points) to 42 s (2,155 irreducible k-points) on 4 vCPUs (AMD EPYC), summing to 80 s.", "BoltzTraP2, band interpolation and Boltzmann transport (20 atoms, 11 bands, 5,800 irreducible k-points): 3.0 min on 32 vCPUs (AMD EPYC).", "Together these used 13 vCPU-hours."]}}